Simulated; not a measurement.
{"formula": "CaCuAs", "space_group": "P6_3/mmc", "property": "Seebeck coefficient against doping and temperature", "of": {"carriers": "holes"}, "method": {"name": "Boltzmann equation at a constant relaxation time, on HSE06's bands with spin–orbit coupling, as our own script fitted them to its levels and r²SCAN's", "program": "The DFT code and BoltzTraP2 26.3.1", "known_error": "In our tests on five undoped semimetals at 300 K, it had the wrong sign in two, and missed the measured coefficients by 8 to 79 μV/K, while it gave another, Fe₂VAl, a false gap of about 1 eV. In later tests with the DFT code on ScAs and WSi₂, whose bands overlap by over 1 eV, it had the right signs, and missed their small coefficients by up to 7 μV/K. In our tests on 16 doped crystals with gaps under 1 eV in r²SCAN, it missed 66 measured coefficients by 20 μV/K in the median, and nine in ten by under 70."}, "notes": ["BoltzTraP2 interpolated the bands from 220 k-points that symmetry leaves distinct, and misses further points near the edges by about 4 meV.", "The undoped values hang on the gap, and the coefficient above all on the assumption that electrons and holes have the same relaxation time. At 300 K they hold only for a perfect crystal, since a real one's defects can outnumber so few carriers. At 300 K the coefficient can be tens of μV/K off, since the sums count no state over 18 kT from the Fermi level.", "Each mass is that of one parabolic band with as many holes and the same conductivity or Seebeck coefficient. Those are of the holes alone, and count the undoped crystal's own among them.", "The values without an axis are for grains of all orientations side by side.", "While one sign of carrier conducts, the coefficient depends on how the relaxation time changes with energy, and not on its length. The second set of values has scattering in proportion to the density of states, which in doped crystals missed measurements by more, nearly always falling short, and sometimes had the wrong sign.", "Doping only moves the Fermi level in the static crystal's bands, which is crude at 10²¹ per cm³. Phonon drag and polarons are left out, and whether the crystal can be so doped or so heated isn't calculated."], "caution": "Some of these results are doubtful; see the notes after them.", "structure": {"cell": {"a": 4.158, "c": 7.945}, "sites": [["Ca", "2a", 0, 0, 0], ["Cu", "2c", "1/3", "2/3", 0.25], ["As", "2d", "1/3", "2/3", 0.75]], "relaxed_in": "r²SCAN", "starting_structure": "a calculated one from the Materials Project"}, "values": {"net_doping_per_cm3": [1e+18, 1e+19, 1e+20, 1e+21], "seebeck_coefficient_microvolt_per_K": {"300 K": [283, 132, 56, null], "600 K": [341, 237, 106, null], "900 K": [158, 246, 146, null]}, "seebeck_coefficient_with_scattering_by_density_of_states_microvolt_per_K": {"300 K": [212, 56, 26, null], "600 K": [299, 140, 52, null], "900 K": [244, 191, 78, null]}, "seebeck_coefficient_by_axis_microvolt_per_K": {"a": {"300 K": [281, 131, 57, null], "600 K": [362, 237, 107, null], "900 K": [218, 262, 148, null]}, "c": {"300 K": [299, 140, 52, null], "600 K": [171, 236, 100, null], "900 K": [-160, 113, 135, null]}}, "conductivity_over_relaxation_time_1e18_per_ohm_m_s": {"300 K": [0.16, 1.4, 11, null], "600 K": [0.17, 1.3, 11, null], "900 K": [0.81, 1.5, 11, null]}, "conductivity_over_relaxation_time_by_axis_1e18_per_ohm_m_s": {"a": {"300 K": [0.22, 1.9, 15, null], "600 K": [0.23, 1.7, 15, null], "900 K": [1.0, 1.9, 15, null]}, "c": {"300 K": [0.042, 0.39, 3.3, null], "600 K": [0.056, 0.36, 3.1, null], "900 K": [0.38, 0.48, 3.0, null]}}, "undoped_seebeck_coefficient_microvolt_per_K": {"300 K": 440, "600 K": 197, "900 K": 133}, "undoped_seebeck_coefficient_with_scattering_by_density_of_states_microvolt_per_K": {"300 K": 753, "600 K": 365, "900 K": 250}, "undoped_seebeck_coefficient_by_axis_microvolt_per_K": {"a": {"300 K": 569, "600 K": 284, "900 K": 200}, "c": {"300 K": -277, "600 K": -229, "900 K": -201}}, "undoped_conductivity_over_relaxation_time_1e18_per_ohm_m_s": {"300 K": 0.00033, "600 K": 0.088, "900 K": 0.77}, "undoped_conductivity_over_relaxation_time_by_axis_1e18_per_ohm_m_s": {"a": {"300 K": 0.00042, "600 K": 0.11, "900 K": 0.96}, "c": {"300 K": 0.00015, "600 K": 0.045, "900 K": 0.39}}, "undoped_carriers_of_each_sign_per_cm3": {"300 K": 1600000000000000.0, "600 K": 5.1e+17, "900 K": 5e+18}, "fermi_level_below_the_valence_band_top_eV": {"300 K": [-0.02, 0.07, 0.25, null], "600 K": [-0.1, 0.03, 0.23, null], "900 K": [-0.09, -0.02, 0.21, null]}, "conductivity_mass_in_electron_masses": {"300 K": [0.17, 0.21, 0.25, null], "600 K": [0.21, 0.22, 0.25, null], "900 K": [0.24, 0.24, 0.26, null]}, "seebeck_mass_in_electron_masses": {"300 K": [0.19, 0.24, 0.41, null], "600 K": [0.28, 0.31, 0.42, null], "900 K": [0.35, 0.36, 0.42, null]}, "highest_power_factor_over_relaxation_time_1e10_W_per_m_K2_s": {"300 K": 3.7, "600 K": 12, "900 K": 24}, "doping_at_that_power_factor_per_cm3": {"300 K": 6e+19, "600 K": 1e+20, "900 K": 2e+20}, "seebeck_coefficient_at_that_power_factor_microvolt_per_K": {"300 K": 74, "600 K": 99, "900 K": 114}, "with_a_coefficient_of_at_least_100_microvolt_per_K": {"highest_power_factor_over_relaxation_time_1e10_W_per_m_K2_s": {"300 K": 3.2, "600 K": 12}, "doping_at_that_power_factor_per_cm3": {"300 K": 3e+19, "600 K": 1e+20}, "seebeck_coefficient_at_that_power_factor_microvolt_per_K": {"300 K": 100, "600 K": 100}}, "gap_of_these_bands_eV": 0.48}, "ground_state": {"method": "r²SCAN", "program": "dft", "energy_above_hull_meV_per_atom": 0, "magnetic_order": "none"}, "notes_on_the_results": {"notes": ["The bands are r²SCAN's, corrected by a fit to HSE06's own levels at 40 k-points. Near the edges the fit misses a point that is left out of it by about 6 meV, on average.", "The bands have a gap of 0.48 eV, against a gap of 0.08 eV in r²SCAN with spin–orbit coupling. HSE06 was made self-consistent on a thin k-mesh, which can widen a narrow gap by about 0.05 eV.", "Within 0.3 eV of their top, the valence bands have maxima at Γ (one valley) and at Γ (one valley, 0.11 eV lower).", "The undoped crystal's own electrons and holes change the coefficient by 10 μV/K or more up to 10¹⁸ per cm³ at 600 K and up to 10¹⁹ at 900 K, and the second set's often at heavier doping and lower temperature too. Those values hang on the gap, and on giving electrons and holes the same relaxation time.", "A null Seebeck coefficient at one doping is where the Fermi level would lie over 0.5 eV beyond the gap, which wasn't calculated.", "The highest power factor is sought among the dopings of 10¹⁷ to 10²¹ per cm³ that give the coefficient the carriers' own sign, and leave the Fermi level within 0.5 eV of the gap. At 300 and 600 K its coefficient is under 100 μV/K in size, so the carriers' own conduction of heat would leave a poor thermoelectric.", "The remaining notes are on the crystal's structure and ground state.", "In r²SCAN, a gap as narrow as this crystal's is often half the real one, or less."]}, "run_times": {"this_property": ["r²SCAN+SOC single point with band energies, 3 runs (6 atoms, 196 k-points): from 11 s (bands at 36 k-points) to 18 s (bands at 117 k-points) on 16 vCPUs (AMD EPYC), summing to 45 s.", "r²SCAN+SOC single point with band energies, 4 runs (6 atoms, 196 k-points): from 12 s (bands at 3 k-points) to 22 s (bands at 8 k-points) on 4 vCPUs (AMD EPYC), summing to 68 s.", "Gaussian-process model of a hybrid's correction to the bands, 3 runs: 1 s each on 4 vCPUs (Intel Xeon), summing to 3 s.", "HSE06+SOC single point with band energies, 2 runs (6 atoms, 48 k-points, light settings): 68 s (bands at 14 k-points) and 85 s (bands at 18 k-points) on 16 vCPUs (AMD EPYC).", "BoltzTraP2, band interpolation and Boltzmann transport (6 atoms, 7 bands, 220 irreducible k-points): 23 s on 4 vCPUs (Intel Xeon).", "BoltzTraP2, band interpolation and search for valleys (6 atoms, 7 bands, 220 irreducible k-points): 18 s on 4 vCPUs (Intel Xeon).", "Together these used 60 vCPU-minutes."]}}